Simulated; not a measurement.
{"step": "Al(C2H5)2F* → Al(C2H5)F* + C2H5*", "face": "γ-TiAl(110)", "about": "Part of a network of reactions for the thermal atomic layer deposition of TiAl on itself. The slab was cut from the crystal at rev-vdW-DF2's lattice (a = 2.808, c = 4.064 Å), and is 8.4 Å thick, with its lowest 57% of atoms held and Al outermost. Its indices are those of the usual four-atom cell, whose a is √2 times that one. In rev-vdW-DF2 it had the lowest surface energy, by only 1 to 3%, of 8 endings of 5 low-index faces that aren't polar, each in its smallest cell, at chemical potentials midway between those of the film's equilibria with its two neighbouring solids. In rev-vdW-DF2's tests of this slab with Cl, CO and an adatom, a finer k-mesh than the energies' moved an energy of adsorption by up to 0.02 eV (1.3%), a wider cell (where the site was the same) by 0.02 eV (1.4%), and more held layers by 0.09 eV (6.0%), where the percentages are of those energies' mean size. The film is taken to be this form of the crystal, though it may grow in another, or be amorphous. The clean slab has no moment in rev-vdW-DF2, but r²SCAN+rVV10 has a magnetic state that is 5 meV an atom lower, which isn't used.", "method": "Plane-wave PAW DFT in our DFT code. rev-vdW-DF2 made the structures and vibrations, from starts that learned potentials proposed, and r²SCAN+rVV10, optB88-vdW and RPBE are single points on those structures. optB88-vdW is close kin to rev-vdW-DF2, so their agreement shows little, and RPBE has no dispersion, so it binds large fragments too weakly. A star marks what is adsorbed. Each fragment is alone in its cell on a clean face, where a film that grows is crowded and rough. Energies are electronic, with no zero-point energy unless they say so. The slab is Al48Ti36, with its lowest 48 atoms held, in a cell of 1.37 nm² by 27.5 Å, with a dipole correction. Its k-mesh is 2×2 shifted for structures and 3×3 for energies, which are extrapolated from a Gaussian smearing of 0.2 eV. Each energy had a search for lower electronic states. rev-vdW-DF2's also tested for a magnet, and the other methods have spin only where it found one. Wavenumbers are with the slab held still, so by the reduced mass the stretch of a bond to one of its atoms is too low, by up to about half where that atom is much the lighter. Reactants and products are each at their lowest found, and apart, from runs that aren't among those timed here. Free molecules and solids were relaxed in rev-vdW-DF2 too, in cells and meshes of their own, and each method has one cutoff for them and the slab. Atoms count as bonded within 1.22 times the sum of their covalent radii plus 0.1 Å, and hollows of different stacking aren't told apart.", "search": "The learned potential PET-MAD began 18 scans and 40 guesses with the bonds half made, and refined the lowest, which it also tried at 24 other places. Another learned potential climbed from 32 copies of the lowest tops. DFT tried 3 of the lowest paths, and a lower one may exist. Moves between sites and conformers are taken to be faster than the step. One calculator jumped between all these structures, which is the likely cause of any warning on its trajectory's energy.", "known_errors": ["Against 15 barriers of small molecules on Ru, Rh, Ir and NiAl, derived from measurements (three are those of functionals that match molecular beams, one of them RPBE), the mean absolute error was 0.41 eV (46% of the mean size) in rev-vdW-DF2, 0.50 (55%) in r²SCAN+rVV10, 0.35 (39%) in optB88-vdW and 0.16 (18%) in RPBE. On average rev-vdW-DF2 put the 7 from the gas 0.56 eV (77%) too low, the 5 splittings on the surface 0.29 eV (31%) too low and the 3 recombinations 0.28 eV (22%) too high. In rev-vdW-DF2, 29 differences between them of over 0.2 eV (0.87 on average) were 58% off, and 86% had the right sign. So rev-vdW-DF2 missed our pass mark (0.2 eV and 25%, with differences under 50% off and 85% right in sign). RPBE met it. Trends between faces are barely tested. No measured case had a halogen, a precursor or a large ligand, or was on Mo or a silicide.", "In all 26 whole reactions that were checked against tabulated enthalpies (of metal halides, carbonyls and RuO₄), all four methods put the way from the gaseous precursor to the film too far uphill, by a mean 1.6 to 1.9 eV a molecule (47% to 57% of the mean size). Their spread doesn't show this error, and how it's shared among the steps is unknown.", "A random 162 steps were searched again on PET-MAD alone, about three times as hard and from another seed. In rev-vdW-DF2 its top was over 0.1 eV lower (about 14% of a typical barrier) in 24, and that much higher in 11. Only 10 of the lower ones were converged saddles that lead to the products, and those were at most 0.5 eV lower.", "As a test of the program alone, VASP made r²SCAN+rVV10 single points on the same structures for 1099 steps of smaller fragments without spin. Its barriers differed from our DFT code's by a mean 0.004 eV (0.6% of their mean size), and by at most 0.03."], "outcome": "The top is a saddle that was converged on DFT's forces, with a negative curvature along its mode. DFT relaxations from its two sides gave the structures before and after it. Those could stop at 0.05 eV/Å, so either may be a shelf and no true minimum.", "top_above_the_reactants_eV": {"rev-vdW-DF2": 0.05, "r²SCAN+rVV10": 0.09, "optB88-vdW": 0.05, "RPBE": 0.04, "range": "0.05 eV, of values near zero (0.04 eV without RPBE)"}, "top_above_the_free_molecule_eV": {"rev-vdW-DF2": -1.54, "r²SCAN+rVV10": -1.77, "optB88-vdW": -1.56, "RPBE": -0.57, "range": "1.20 eV, 88% of their mean size (0.23 eV without RPBE)", "signs": "agree"}, "reaction_energy_eV": {"rev-vdW-DF2": 0.0, "r²SCAN+rVV10": 0.08, "optB88-vdW": -0.01, "RPBE": -0.18, "range": "0.26 eV, of values near zero (0.09 eV without RPBE)", "signs": "differ, but only by RPBE's"}, "rates": {"about": "By transition-state theory, at kT/h over the highest in free energy of the top and the two sides, with no tunnelling, diffusion or count of equivalent paths. Where two fragments meet, a constant is per site, and is to be multiplied by both coverages. The adsorbate's atoms vibrate harmonically on a rigid slab, with imaginary modes and those under 50 cm⁻¹ raised to that, which understates the entropy of what is loosely bound.", "°C": [200, 300, 400], "forward": {"rev-vdW-DF2_zero_point_change_to_the_top_eV": -0.01, "rev-vdW-DF2_prefactor_over_the_top_at_300_°C_per_s": "4.3e+12", "log10_rate_constant_per_s": {"rev-vdW-DF2": [12.2, 12.3, 12.4], "r²SCAN+rVV10": [11.8, 12.0, 12.1], "optB88-vdW": [12.2, 12.3, 12.4], "RPBE": [12.3, 12.4, 12.5], "range": [0.5, 0.4, 0.4], "range_without_RPBE": [0.4, 0.3, 0.3]}}, "backward": {"rev-vdW-DF2_zero_point_change_to_the_top_eV": 0.0, "rev-vdW-DF2_prefactor_over_the_top_at_300_°C_per_s": "7.2e+11", "log10_rate_constant_per_s": {"rev-vdW-DF2": [11.3, 11.4, 11.5], "r²SCAN+rVV10": [11.8, 11.8, 11.8], "optB88-vdW": [11.2, 11.3, 11.4], "RPBE": [9.6, 10.0, 10.3], "range": [2.2, 1.8, 1.5], "range_without_RPBE": [0.6, 0.5, 0.4]}}, "from_the_gas": {"about": "Of an ideal gas that is trapped at every collision, and then either leaves or takes this step, on 15 sites a nm².", "collisions_per_site_and_s_at_10_Pa": [7900.0, 7200.0, 6600.0], "log10_chance_per_collision": {"rev-vdW-DF2": [0.0, 0.0, 0.0], "r²SCAN+rVV10": [0.0, 0.0, 0.0], "optB88-vdW": [0.0, 0.0, 0.0], "RPBE": [-0.6, -1.4, -2.0], "range": [0.6, 1.4, 2.0], "range_without_RPBE": [0.0, 0.0, 0.0]}}}, "in_rev-vdW-DF2": {"apart": {"Al(C2H5)2F*": "Al to 3 Al and 1 Ti; C to 1 Al; F to 1 Al", "Al(C2H5)F*": "Al to 4 Al and 1 Ti; F to 1 Al", "C2H5*": "C to 1 Al"}, "along_the_path": {"before": {"eV_against_the_top_on_the_structures_mesh": -0.05, "parting_Al1–C9_Å": 2.17, "bonded": "Al to 4 Al and 1 Ti; C to 1 Al; F to 1 Al"}, "top": {"eV_against_the_top_on_the_structures_mesh": 0.0, "parting_Al1–C9_Å": 2.56, "bonded": "Al to 4 Al and 1 Ti; C to 1 Al; F to 1 Al"}, "after": {"eV_against_the_top_on_the_structures_mesh": -0.06, "parting_Al1–C9_Å": 3.23, "bonded": "Al to 4 Al and 1 Ti; C to 1 Al; F to 1 Al"}}, "at_the_top": {"bonds_to_the_slab_Å": {"Al1–Al(s)": [2.69, 2.81, 3.0, 3.02], "Al1–Ti(s)": [2.76], "C9–Al(s)": [2.11], "F16–Al(s)": [1.87]}, "own_bonds_Å": {"Al1–C2": 1.99, "C2–C5": 1.53, "C9–C12": 1.53, "Al1–F16": 1.89}, "bader_charge_e": -1.17, "bader_charges_e": {"Al1": 1.3, "C2": -0.64, "C5": 0.02, "C9": -0.76, "C12": 0.03, "F16": -0.98}, "work_function_eV": {"clean": 4.29, "with_it": 4.29}, "d_band_centre_of_the_bonded_atoms_when_clean_eV": 1.13, "largest_move_of_a_slab_atom_Å": 0.29, "wavenumbers_cm-1": "81i 55 63 79 90 97 130 154 165 191 204 225 256 281 331 375 427 508 571 605 868 898 928 932 979 998 1148 1167 1198 1211 1359 1366 1380 1396 1427 1435 1444 1451 2876 2892 2893 2903 2926 2948 2957 2961 2963 2995", "structure_Å": "Al1 0.00 0.00 1.49; C2 -0.14 1.11 3.13; H3 -1.18 1.50 3.14; H4 -0.08 0.41 3.98; C5 0.84 2.26 3.32; H6 0.72 3.03 2.53; H7 1.90 1.93 3.28; H8 0.71 2.78 4.28; C9 2.01 -1.32 2.39; H10 1.92 -0.39 2.98; H11 3.10 -1.47 2.35; C12 1.37 -2.49 3.14; H13 1.81 -2.62 4.15; H14 1.53 -3.45 2.60; H15 0.28 -2.38 3.26; F16 -1.41 -1.19 1.88; Ti(s) -0.01 0.15 -1.27; Al(s) 2.04 -1.28 0.28; Al(s) -2.11 -1.29 0.15; Al(s) 2.06 1.57 -0.04; Al(s) -2.08 1.56 -0.04"}}, "notes": ["No barrier was sought between the gas and its adsorbed state."], "run_times": ["a search for a fragment's poses with the learned potential PET-MAD (100 atoms): 1,425 s on 16 vCPUs (AMD EPYC).", "a search for a step's saddles with the learned potential PET-MAD (100 atoms): 918 s on 16 vCPUs (AMD EPYC).", "rev-vdW-DF2 search for a saddle and its ends in our DFT code, with the learned potential PET-MAD choosing the steps (100 atoms): 1,084 s on 16 vCPUs (AMD EPYC).", "rev-vdW-DF2 relaxation of a slab in our DFT code (84 atoms): 24 s on 16 vCPUs (AMD EPYC).", "rev-vdW-DF2 single point on a slab in our DFT code, with a search for lower electronic states, 3 runs (84 to 100 atoms): 22 to 315 s each on 16 vCPUs (AMD EPYC).", "r²SCAN+rVV10 single point on a slab in our DFT code, with a search for lower electronic states, 2 runs (84 to 100 atoms): 122 to 153 s each on 16 vCPUs (AMD EPYC).", "optB88-vdW single point on a slab in our DFT code, with a search for lower electronic states, 2 runs (84 to 100 atoms): 37 to 60 s each on 16 vCPUs (AMD EPYC).", "RPBE single point on a slab in our DFT code, with a search for lower electronic states, 2 runs (84 to 100 atoms): 27 to 45 s each on 16 vCPUs (AMD EPYC).", "searches for saddles and their ends with a learned potential, and not DFT (100 atoms): 39 s on one shared H100.", "rev-vdW-DF2 force constants of an adsorbate by finite differences in our DFT code, 3 runs (100 atoms): 471 to 2,084 s each on 16 vCPUs (AMD EPYC, Intel Xeon)."]}